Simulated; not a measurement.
{"formula": "MgAl2S4", "space_group": "R-3m", "property": "point defect", "of": {"defect": "Be on Al's site"}, "method": {"name": "r²SCAN+rVV10 supercell at one k-point, searched from several starting structures in PBEsol, corrected for its size, and set against HSE06's band edges", "program": "VASP 6.6.1, with our DFT code for the band edges and the permittivity, and pydefect 0.10.1 for the correction", "known_error": "Twenty-four acceptors' levels were 0.26 eV from measured ones on average, and mostly too deep, and localised holes were up to 0.8 eV too deep; formation energies were 0.5 eV off for Schottky and Frenkel pairs, nearly all in halides, and a like calculation of neutral oxygen vacancies was 0.8 eV off."}, "notes": ["Charges from +1 to −1 were calculated, in a supercell of 49 atoms whose images lie 9.8 Å apart. There, at one mean-value k-point, away from Γ, VASP relaxed eleven defect structures with PBEsol, and then, with r²SCAN+rVV10, the best at each charge that the defect held. A relaxation stops, often at its first step in the second functional, once it is predicted to gain under 4 meV more in the first or 8 meV in the second, and that gain is counted. One that runs out of steps may have up to 50 meV left. The size correction (after Kumagai and Oba) uses a static permittivity of 5.8 to 8.6 by axis.", "The remaining notes are on the crystal's structure and ground state.", "The gap in r²SCAN+rVV10 is typically 20 to 30% too narrow, by our tests."], "caution": "Some of these results are doubtful; see the notes after them.", "values": {"host_band_gap_eV": 2.98, "stable_charges": [0, -1], "further_charges_may_be_stable": true, "transition_levels": [{"charges": "0/-1", "above_valence_band_eV": 0.79, "below_conduction_band_eV": 2.19, "kind": "hole localised at the defect"}], "formation_energy_with_fermi_level_at_valence_band_top_eV": {"+1": 1.12, "0": 0.68, "-1": 1.47}, "formation_energy_with_fermi_level_in_mid_gap_eV": -0.03, "growth_for_these_energies": {"favours_the_defect": "most", "chemical_potentials_from_elements_at_0_K_eV": {"Be": -2.47, "Al": -3.13}, "in_equilibrium_with": ["the phases into which the crystal would decompose, in its place", "solid Al₂S₃ from the Materials Project", "solid MgS from the Materials Project", "solid MgS₂ (structure by analogy)", "solid BeAl₂S₄ from OQMD"]}, "unpaired_electrons": {"0": 1, "-1": 0}, "capture_of_a_carrier": {"charge_before": 0, "captures": "electron", "zero_phonon_line_eV": 2.19, "relaxation_energy_eV": 0.56, "mean_phonon_energy_meV": 44, "huang_rhys_factor": 12.7, "classical_barrier_to_nonradiative_capture_eV": 1.2, "emission_peak_if_radiative_eV": 1.64, "emission_width_at_300_K_eV": 0.44}}, "structure": {"cell": {"a": 3.685, "c": 36.643}, "sites": [["Mg", "3a", 0, 0, 0], ["Al", "6c", 0, 0, 0.2369], ["S", "6c", 0, 0, 0.1224], ["S", "6c", 0, 0, 0.2957]], "relaxed_in": "r²SCAN+rVV10", "starting_structure": "a calculated one from the Materials Project"}, "ground_state": {"method": "r²SCAN+rVV10", "program": "our DFT code", "energy_above_hull_meV_per_atom": 38, "magnetic_order": "none"}, "notes_on_the_results": {"notes": ["Aligned by the mean electrostatic potential, HSE06's valence-band top lies 0.43 eV below r²SCAN+rVV10's, and its conduction-band bottom 0.10 eV above r²SCAN+rVV10's, whose gap is 2.45 eV with the supercell's settings. Unless it is said below, a deep level stays put while those edges move, so its depth changes by that edge's shift.", "At the level (0/−1) the hole is localised on a single S (one with 1 Be and 3 Mg neighbours). Its energy is taken from the orbital that it empties, in the distorted cell with that orbital filled, since r²SCAN would spread it out, and moves with the valence-band top from r²SCAN to HSE06. It isn't known whether the defect can turn positive, since no starting structure put a second hole into the first one's distortion.", "At a charge of −1, it has 4 S at 2.00 to 2.24 Å, where Al had 4 S at 2.16 to 2.33 Å. At a charge of 0 the defect has the localised hole. 50% of its orbital is on one S, with 27% in all on three more S nearby. The first S's bond to Be, of 2.00 Å, lengthens by 0.07 Å, and its 3 bonds to Mg, of 2.50 Å, lengthen by between 0.08 and 0.22 Å.", "At a charge of +1 it or the atoms near it can rearrange, but the best such structure that was found misses being stable by 0.44 eV where it comes nearest: it has 3 S at 1.99 to 2.07 Å, where Al had 4 S at 2.16 to 2.33 Å (of which 1 S is now 2.56 Å away), and lies 0.7 Å off the site, and one S atom has moved 1.2 Å towards the defect's site, and two S have formed a bond of 2.07 Å.", "These energies put the crystal 10 meV per atom above its competing phases of other formulas, which is within the functional's error, so it is taken as level with them, which narrows the chemical potentials' range or fixes them.", "At a charge of 0 the defect can capture an electron from the conduction-band bottom, which frees 2.19 eV. The atoms then move, by 1.9 amu^½ Å in mass-weighted distance, and give 0.56 eV to phonons, so the emission peaks at 1.64 eV. Of that relaxation, 0.23 eV is the correction for the cell's size, mostly for the ions' polarisation beyond it. The motion and its forces are only those within the cell. By the forces that set off that motion, the phonons' mean energy is 44 meV, and so the Huang–Rhys factor is 13. That makes the band 0.37 eV wide at half its height in the cold, and 0.44 eV at 300 K. The two states' parabolas cross 1.2 eV up, which is the classical barrier to capture without light. Any error in HSE06's gap passes into these energies. Stiff modes rule the phonons' mean energy, so the Huang–Rhys factor is a lower bound. In our tests in GaN, this method's emission peaks were 0.15 to 0.9 eV too low.", "With the Fermi level less than 1.52 eV below the conduction-band bottom its energy is below zero, so it would form until it had pushed the Fermi level back.", "Only the nearest neighbours are listed, so longer bonds may be left out. HSE06 often makes so wide a gap too narrow, by a few tenths of an eV or, in the widest, by over 2 eV, so levels may lie further from one edge or both than is given, and one just inside the true gap may be missed. The edges' error also passes into the formation energies of charged states, and of those with a shallow or localised carrier.", "The remaining notes are on the crystal's structure and ground state.", "The crystal lies 38 meV per atom above another structure of this formula, a measured one (COD 1536643) in space group Pnma."]}, "run_times": {"this_property": ["Our DFT code, r²SCAN single point, 2 runs (7 atoms): 4 s (100 k-points) and 5 s (256 k-points) on 4 vCPUs (AMD EPYC).", "Our DFT code, r²SCAN single point with band energies, 2 runs (7 atoms, 100 k-points): 4 s (bands at 19 k-points) and 5 s (bands at 59 k-points) on 4 vCPUs (AMD EPYC).", "Our DFT code, HSE06 single point with band energies (7 atoms, 100 k-points, bands at 2 k-points): 28 s on 16 vCPUs (AMD EPYC).", "Our DFT code, r²SCAN single point with band energies (7 atoms, 128 k-points, bands at 4 k-points): 8 s on 4 vCPUs (AMD EPYC).", "Our DFT code, r²SCAN DFPT Γ-point phonons, permittivity and Born charges with their ground state (7 atoms, 121 k-points, further k-points of its own for the field's response): 15 s on 16 vCPUs (AMD EPYC).", "pydefect, finite-size charge corrections, 15 runs: 2 to 3 s each on 4 vCPUs (AMD EPYC), summing to 33 s.", "Its runs, timed or not, include those on the perfect crystal, and any on an element, but not those behind its hull of competing phases."]}}